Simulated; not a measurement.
{"formula": "NbVMo3", "space_group": "Cmcm", "property": "electric field gradients and quadrupole couplings", "method": {"name": "r²SCAN", "program": "dft", "known_error": "In our tests on 74 crystals, 83 quadrupole couplings of various elements lay typically 10% from the measured ones, and within 25% four times in five, though small ones can be far off."}, "notes": ["The gradients are for atoms at rest. Vzz is the tensor's principal value of largest size. A coupling is the size of eQVzz/h, for the isotope's tabulated quadrupole moment Q (Stone, IAEA, INDC(NDS)-0833, 2021). A site's number counts its element's sites in the structure's order."], "caution": "Some of these results are doubtful; see the notes after them.", "structure": {"cell": {"a": 4.443, "b": 15.691, "c": 4.452}, "sites": [["Nb", "4c", 0, 0.0527, 0.25], ["V", "4c", 0, 0.2493, 0.25], ["Mo", "4c", 0, 0.4466, 0.25], ["Mo", "4c", 0, 0.6537, 0.25], ["Mo", "4c", 0, 0.8472, 0.25]], "relaxed_in": "r²SCAN", "starting_structure": "a calculated one from the Alexandria database"}, "values": {"sites": {"Nb": {"Vzz_1e21_V_per_m2": -1.57, "asymmetry": 0.68, "Vzz_axis": "along a", "isotope": "93Nb", "quadrupole_coupling_size_MHz": 12.1, "highest_NQR_line_MHz": 1.94}, "V": {"Vzz_1e21_V_per_m2": -0.78, "asymmetry": 0.14, "isotope": "51V", "quadrupole_coupling_size_MHz": 0.978, "highest_NQR_line_MHz": 0.209}, "Mo1": {"Vzz_1e21_V_per_m2": -1.87, "asymmetry": 0.95, "isotope": "95Mo", "quadrupole_coupling_size_MHz": 0.996, "highest_NQR_line_MHz": 0.265}, "Mo2": {"Vzz_1e21_V_per_m2": -1.21, "asymmetry": 0.8, "isotope": "95Mo", "quadrupole_coupling_size_MHz": 0.645, "highest_NQR_line_MHz": 0.176}, "Mo3": {"Vzz_1e21_V_per_m2": 1.39, "asymmetry": 0.59, "isotope": "95Mo", "quadrupole_coupling_size_MHz": 0.739, "highest_NQR_line_MHz": 0.209}}}, "ground_state": {"method": "r²SCAN", "program": "dft", "energy_above_hull_meV_per_atom": 33, "magnetic_order": "none"}, "notes_on_the_results": {"notes": ["By Löwdin's projections, Nb's d orbitals hold 4.35 electrons, and dxy + dx²−y² − (dxz + dyz)/2 − dz² is +0.03, with z along the axis of Vzz. These counts move charge from anions to cations, so they compare only between sites with like neighbours, and to about 0.03 electron. A positive imbalance makes Vzz more positive, but uneven p orbitals, which aren't counted, often outweigh it.", "At V, Mo1, Mo2 and Mo3, a coarser mesh of k-points may change the gradient by up to a quarter, or by 0.04 × 10²¹ V/m² where it is small.", "Where the asymmetry is near 1, Vzz's sign and axis say little."]}, "run_times": {"this_property": ["r²SCAN single point with electric field gradients, 2 runs (10 atoms): 14 s (1,120 k-points) and 25 s (2,688 k-points) on 16 vCPUs (AMD EPYC).", "r²SCAN single point (10 atoms, 576 k-points): 41 s on 4 vCPUs (AMD EPYC).", "Together these used 13 vCPU-minutes."]}}